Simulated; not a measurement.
{"material": "amorphous Sn₅₇In₂₀Ga₁₄Zn₉ oxide", "nominal_atomic_percent": {"Ga": 5.11, "In": 7.3, "O": 63.5, "Sn": 20.8, "Zn": 3.28}, "how_its_cells_were_made": "The learned potential PET-MAD-S 1.6 cooled 6 melts of about 97 atoms (starting temperature 3300 to 3700 K) at 72 to 81 K/ps, with its pressure corrected to DFT's, to 45% of their starting temperature, and then to 300 K in a few ps. VASP, in r²SCAN+rVV10 without spin, then relaxed each glass's atoms and volume at 0 K. Springs kept the hot anions from pairing. So fast a quench leaves more disorder than a real glass has, and the composition may really crystallise or unmix.", "cell": "Number 1 of 6. One cell's values scatter about the glass's.", "atoms_in_the_cell": {"Ga": 5, "In": 7, "O": 63, "Sn": 21, "Zn": 3}, "structure": {"method": "A learned potential's quench, last relaxed in r²SCAN+rVV10 by our DFT code.", "cubic_cell_side_angstrom": 10.655, "positions_angstrom": {"Ga": [[8.14, 6.08, 3.58], [7.65, 3.64, 2.13], [8.25, 8.83, 5.11], [6.62, 6.26, 6.46], [8.36, 0.88, 7.17]], "In": [[0.56, 10.22, 5.89], [0.4, 6.39, 5.47], [1.69, 1.73, 0.61], [8.96, 4.29, 6.68], [2.02, 4.6, 8.12], [6.15, 3.03, 7.33], [2.58, 9.73, 3.63]], "O": [[6.28, 3.04, 3.59], [2.2, 2.62, 9.22], [8.74, 10.1, 8.3], [8.06, 0.21, 0.13], [9.2, 5.74, 10.18], [8.29, 3.28, 0.32], [9.41, 7.62, 1.21], [9.12, 4.55, 2.87], [7.17, 5.24, 4.95], [1.04, 5.21, 10.0], [0.79, 10.57, 8.26], [10.09, 1.26, 6.51], [5.9, 5.94, 10.27], [7.57, 8.0, 9.54], [3.61, 0.25, 7.62], [1.9, 8.73, 6.67], [4.91, 6.2, 5.83], [5.47, 0.68, 0.49], [2.1, 6.0, 6.59], [3.03, 0.56, 2.14], [8.32, 1.88, 2.75], [0.44, 9.73, 3.68], [7.8, 2.42, 5.94], [9.74, 8.83, 6.18], [4.64, 9.04, 5.13], [9.67, 6.34, 7.18], [2.63, 0.07, 10.15], [10.42, 4.38, 5.26], [2.22, 7.74, 9.54], [8.47, 10.26, 3.83], [6.69, 8.51, 1.37], [1.36, 7.56, 1.62], [5.3, 1.24, 5.91], [4.54, 5.78, 3.15], [7.09, 7.82, 4.04], [10.43, 3.77, 8.16], [4.66, 8.78, 10.28], [0.39, 3.25, 1.28], [9.55, 7.14, 4.18], [2.37, 0.4, 5.17], [1.95, 2.87, 6.63], [5.29, 2.79, 9.29], [1.48, 5.24, 3.41], [3.47, 2.91, 0.93], [10.36, 1.77, 9.75], [3.75, 2.85, 3.81], [0.14, 0.03, 1.07], [7.14, 4.87, 7.57], [7.76, 2.13, 8.45], [3.49, 5.92, 0.7], [3.89, 5.14, 8.87], [4.29, 8.19, 7.77], [2.29, 7.6, 4.28], [7.28, 10.41, 5.97], [0.49, 1.84, 3.63], [6.09, 10.58, 8.59], [7.26, 7.94, 6.74], [5.98, 3.18, 1.15], [5.71, 0.28, 3.25], [7.13, 5.63, 2.06], [3.9, 8.55, 2.41], [10.35, 8.47, 9.42], [4.53, 3.68, 6.21]], "Sn": [[5.15, 4.52, 4.48], [5.35, 10.01, 6.84], [6.96, 1.93, 10.29], [4.62, 4.32, 0.0], [3.43, 2.01, 5.62], [8.94, 8.05, 7.94], [6.5, 9.59, 10.29], [4.14, 6.99, 9.66], [7.13, 1.27, 4.39], [9.9, 10.46, 9.91], [2.8, 6.47, 2.54], [0.72, 1.94, 7.94], [5.74, 8.87, 3.13], [3.39, 7.47, 6.02], [0.34, 6.99, 10.6], [7.65, 6.72, 0.48], [9.9, 0.57, 2.79], [0.21, 3.76, 3.34], [2.46, 9.44, 8.49], [10.07, 3.89, 10.23], [4.66, 1.86, 2.22]], "Zn": [[3.88, 1.39, 9.23], [10.46, 8.1, 2.75], [3.59, 9.79, 0.85]]}}, "density": {"method": "The volume that VASP's r²SCAN+rVV10 gave after the learned potential's quench.", "known_error": "It was 4% from the measured density (root mean square) in 45 oxide glasses and dense films.", "g_per_cm3": 6.66}, "thermal_conductivity": {"method": "Calculated by the harmonic theory of Allen and Feldman, in r²SCAN+rVV10 without spin, by our plane-wave PAW DFT code. That relaxed the cell's atoms again at its volume, to 0.003 eV/Å, and found its force constants by perturbation theory, at 500 eV and Γ. They were interpolated to 4×4×4 wavevectors, with the long-ranged forces of the Born charges. A mode's diffusivity sums its couplings to the others by the heat flux, and we gave that sum's delta function a Gaussian's standard deviation of 1.1 meV, which is four spacings of the lower half of the modes. The modes have Bose–Einstein statistics, and the structure is frozen at every temperature. Anharmonicity, the long free paths of sound waves, any electrons' heat and a film's interfaces are left out.", "known_error": "It usually reads low, and it failed its check on films. For about 55 bulk oxide glasses at room temperature, it gave a median 0.8 of the measured value, and 0.65 to 1.1 for eight in ten. About a quarter of those were measured as diffusivities, which we multiplied by our own heat capacities. For 19 oxide and nitride films the median was 0.8 too, but that range was 0.5 to 1.6, and it predicted the changes between one laboratory's films no better than assuming none. In–Zn and In–Ga–Zn oxides read 0.45 to 0.75, and no oxide of Hf or Zr could be checked. Other temperatures are nearly unchecked, and the cold values can be much lower still, as Si₃N₄'s was at 100 K.", "at_300_k_w_per_m_k": 0.874, "along_x_y_and_z_at_300_k_w_per_m_k": [0.827, 0.897, 0.898], "by_temperature_w_per_m_k": {"100 K": 0.464, "150 K": 0.626, "200 K": 0.739, "250 K": 0.819, "300 K": 0.874, "400 K": 0.942, "500 K": 0.978, "600 K": 1.0}}, "dielectric_response": {"method": "Perturbation theory in r²SCAN+rVV10 by our DFT code, on a shifted 2×2×2 mesh, with the ions' part from the harmonic modes at Γ. One soft mode can dominate that part in a cell.", "known_error": "These weren't themselves checked against measurements. In 356 oxide cells both constants were a median 2% above those of a method in VASP, whose static constant erred by about 25% against measured oxides. That one was 1.6 to 1.8 times too high for five of nine films with much La or Zr, and only 0.4 to 0.6 of the four highest measured constants, those of Nb₂O₅, SrTa₂O₆, LaLuO₃ and a bismuth borate.", "electronic_dielectric_constant": 4.37, "static_dielectric_constant": 16.1, "mean_born_charges_e": {"Ga": 3.11, "In": 3.42, "O": -2.1, "Sn": 4.13, "Zn": 2.14}}, "run_times": ["r²SCAN+rVV10 relaxation, perturbation theory with a field and Allen–Feldman sums in our DFT code (99 atoms): 740 s on 16 vCPUs (AMD EPYC)."]}